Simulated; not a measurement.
{"formula": "C28H22Cl4O4", "space_group": "P-1", "property": "spin–orbit splittings at the band edges", "method": {"name": "r²SCAN with spin–orbit coupling", "program": "dft", "known_error": "In our tests on 11 semiconductors with no atom heavier than tellurium, r²SCAN's split-off energies were typically 5% under the measured ones (in Carrier and Wei, arXiv:cond-mat/0403409), while its gaps are usually too narrow, and its spin splittings have had only one test against measurement (Sakano et al., arXiv:1205.3005)."}, "notes": ["The bands, and so the gap, were made self-consistent with spin–orbit coupling, with no atom moved.", "The crystal has an inversion, which with time reversal keeps every level twofold, so no band's spins are split.", "Coordinates of k are in the reciprocal axes of the conventional cell."], "caution": "The crystal's structure or ground state is in some doubt; see the notes after the results.", "structure": {"cell": {"a": 7.565, "b": 8.628, "c": 10.164, "alpha": 97.81, "beta": 103.65, "gamma": 114.59}, "sites": [["C", "2i", 0.0042, 0.2584, 0.4044], ["C", "2i", 0.0145, 0.1291, 0.1726], ["C", "2i", 0.0366, 0.0146, 0.9427], ["C", "2i", 0.0561, 0.8927, 0.7163], ["C", "2i", 0.1616, 0.1892, 0.9344], ["C", "2i", 0.1906, 0.0706, 0.7129], ["C", "2i", 0.2349, 0.2191, 0.8256], ["C", "2i", 0.2647, 0.7916, 0.1793], ["C", "2i", 0.3073, 0.9329, 0.2899], ["C", "2i", 0.3373, 0.8157, 0.0677], ["C", "2i", 0.3558, 0.3997, 0.8118], ["C", "2i", 0.437, 0.1025, 0.2824], ["C", "2i", 0.4624, 0.9861, 0.0598], ["C", "2i", 0.4872, 0.8718, 0.8283], ["H", "2i", 0.0901, 0.2431, 0.5001], ["H", "2i", 0.1007, 0.3837, 0.3872], ["H", "2i", 0.1168, 0.2622, 0.1739], ["H", "2i", 0.1297, 0.7372, 0.5761], ["H", "2i", 0.1964, 0.3027, 0.0156], ["H", "2i", 0.2575, 0.9941, 0.4702], ["H", "2i", 0.2696, 0.4214, 0.7198], ["H", "2i", 0.294, 0.6993, 0.9868], ["H", "2i", 0.3898, 0.5002, 0.9046], ["H", "2i", 0.3876, 0.7374, 0.8254], ["H", "2i", 0.4992, 0.4161, 0.7945], ["O", "2i", 0.2221, 0.8955, 0.388], ["O", "2i", 0.2663, 0.1008, 0.6166], ["Cl", "2i", 0.1155, 0.5798, 0.1882], ["Cl", "2i", 0.4988, 0.7172, 0.5837]], "relaxed_in": "r²SCAN+rVV10", "starting_structure": "a measured one from the Crystallography Open Database"}, "values": {"r²SCAN_gap_without_the_coupling_eV": 0.82, "r²SCAN_gap_with_the_coupling_eV": 0.82, "valence_top_at": "zone-boundary point k = (0.5, 0, −0.5)", "conduction_bottom_at": "zone-boundary point k = (0.5, −0.5, 0)", "valence_spin_splitting_meV": 0, "valence_spin_splitting_coefficient_α_eV_Å": 0, "conduction_spin_splitting_meV": 0, "conduction_spin_splitting_coefficient_α_eV_Å": 0}, "ground_state": {"method": "r²SCAN+rVV10", "program": "dft", "energy_above_hull_meV_per_atom": 214, "magnetic_order": "none"}, "notes_on_the_results": {"notes": ["Without the coupling, neither edge is a threefold level that lies clear of the other bands, so no split-off energy is given.", "The remaining notes are on the crystal's structure and ground state.", "In our tests on crystals of molecules, so narrow a gap in r²SCAN+rVV10 was typically 25 to 40% narrower than HSE06's, which may itself be too narrow."]}, "run_times": {"this_property": ["r²SCAN single point, 2 runs (58 atoms): 10 s (18 k-points) and 41 s (75 k-points) on 16 vCPUs (Intel Xeon).", "r²SCAN single point with band energies, 3 runs (58 atoms, 48 k-points): from 25 s (bands at 156 k-points) to 45 s (bands at 68 k-points) on 16 vCPUs, summing to 1.8 min.", "r²SCAN+SOC single point with band energies (58 atoms, 36 k-points, with a search for the band edges over many further k-points): 68 s on 16 vCPUs (Intel Xeon).", "Together these used 61 vCPU-minutes."]}}